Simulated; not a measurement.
{"formula": "Na3Ce2ThS6", "space_group": "C2/m", "property": "altermagnetism and spin splitting", "method": {"name": "r²SCAN", "program": "dft", "known_error": "Its classing of a given order agreed with a second analysis for all 137 antiferromagnets in our tests, so it is as sure as the calculated order and structure."}, "notes": ["These values belong to the calculated collinear order, which may well not be the real one, and another order would have others.", "The values leave out spin–orbit coupling.", "The remaining notes are on the crystal's structure and ground state.", "r²SCAN leaves the 4f electron of trivalent Ce at the Fermi level, which can make an insulator a metal. A partly filled 4f shell has several states in r²SCAN, and a calculation can end in one that is up to 0.1 eV per atom above the lowest.", "r²SCAN can give a metal moments that are too large, or that the real one lacks, and can choose the wrong order."], "caution": "The crystal's structure or ground state is in some doubt; see the notes after the results.", "structure": {"cell": {"a": 7.159, "b": 12.403, "c": 7.073, "beta": 109.74}, "sites": [["Na", "2a", 0, 0, 0], ["Na", "4g", 0, 0.3322, 0], ["Ce", "4h", 0, 0.1667, 0.5], ["Th", "2d", 0, 0.5, 0.5], ["S", "4i", 0.2539, 0, 0.7373], ["S", "8j", 0.2424, 0.3375, 0.739]], "relaxed_in": "r²SCAN", "starting_structure": "a calculated one from the Alexandria database"}, "values": {"is_altermagnet": false, "largest_spin_moment_within_a_sphere_μB": 1.1}, "ground_state": {"method": "r²SCAN", "program": "dft", "energy_above_hull_meV_per_atom": 32, "magnetic_order": "antiferromagnetic", "kind_of_order_is_decided_in_this_method": false}, "notes_on_the_results": {"notes": ["In the calculated order, spins are parallel out to 4.13 Å, and opposed in all of the Ce–Ce pairs at 7.07 Å and in none at 7.16 Å. The real crystal's pattern can be another.", "It isn't an altermagnet, since a translation takes one spin's atoms to the other's, which makes the two spins' bands the same at every k-point. None of the orders that were searched is one.", "The remaining notes are on the crystal's structure and ground state.", "The magnetic order is undecided, since the lowest states are too close to rank with confidence.", "The ground state's Fermi level lies about 0.3 eV above a gap of about 0.4 eV, with 2 electrons between them for every 24 atoms."]}}